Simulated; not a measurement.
{"step": "In–H → bare In + H in a nearby bond", "site": "a dangling bond on In, backed by two P and one O", "place": "0.9 Å into the InP from interface 2, the lower cation-terminated (001) face of InP under HfO₂", "stack": "HfO₂ on In-terminated InP(001)", "series": ["H that leaves one passivated site, to end in a nearby bond (at H110, a dangling bond on In, backed by two P and one O) in a stack of HfO₂ on In-terminated InP(001), by the charge"], "model": "The clean cell has 221 atoms and is 11.8 × 11.8 Å in the plane. It repeats 16 Å of InP and 12 Å of amorphous HfO₂, with no vacuum. The cell is a periodic stack of 16 Å of InP(001), at its own r²SCAN lattice in the plane, and 12 Å of amorphous HfO₂, of about 9.7 g/cm³. The channel's two faces have 36 In–O and 2 In–H bonds. Two of the crystal's own bonds beside them have opened. The film has just enough oxygen to close every shell. The learned potentials NEP89 and PET-MAD melted the film and cooled it over about 160 ps, with restraints that kept the faces' chosen bonds, the layers and a small dipole, and kept it from crystallising. It was chosen from several such quenches for a clean gap and a weak field in the channel, in r²SCAN. r²SCAN made and undid 24 defects in it, to let it settle, and relaxed its atoms and its period. A real interface has many local structures, and this is only one model.", "method": "Plane-wave PAW DFT in our DFT code, with waves that fade out about a cutoff of 510 eV and end at 561, the one k-point (¼, ¼, ¼) and 0.01 eV of Gaussian smearing. A model of springs sketched routes for this step, with its possible partners and the sides from which they meet. A learned potential followed those, and proposed 4 routes. The meta-GGA r²SCAN took a single point at each one's top, and relaxed the ends of each, with all atoms free in a fixed lattice. It ran a climbing-image nudged elastic band of five inner images on 2 of them, and the one with about the lowest top is given, with a preference for the named bonds and for low ends. The screened hybrid HSE06 then relaxed that route's ends and band again. The values in the double range-separated hybrid HISS are single points on HSE06's structures. The values in the GGA RPBE are single points on r²SCAN's structures. The periodic images of each stage's fitted dipole are removed by this study's own model of layered dielectrics. Every functional's start, top and end were solved with a search for lower electronic states. This is one step at one site of one model, and another mechanism can be lower. The energies have no vibrations, tunnelling or temperature.", "known_errors": "Against 10 measured activation energies of H₂'s reaction with dangling bonds and of the H's loss, with zero-point terms, HSE06 was 0.35 eV off on average (16% of their size). That missed our marks, but beat predicting no change between like cases. The others' mean misses were: HISS 0.36 eV (17%), r²SCAN 0.39 eV (18%). At the Si and Ge of a channel, its barriers counted from H₂ in the gas were on average 0.33 eV too low (21%), and its energies to free an H atom 0.48 eV too high (18%). Some of the measured barriers count from H₂ dissolved in the oxide, which could move that first error by 0.1 eV (6%) either way. Those are all in Si, SiGe, SiC or SiO₂, and no other material's, passivant's or step's energy was checked. In 162 cases drawn at random, a wider search from another seed found a top over 0.1 eV lower in r²SCAN for 11, by up to 1.05 eV (65% of its barrier). In 124 cases, VASP's r²SCAN barrier on the same structures differed by 0.01 eV on average (0.9%).", "notes": ["In HSE06 In6 doesn't end bare, but bonded to O164 too.", "In HSE06 and r²SCAN H222 ends on P14 alone, and not midway in a bond.", "In r²SCAN another route's end, with the products placed otherwise, lies 0.38 eV under this one's, so the barrier from there is that much higher."], "conventions": "The reaction energy is the end's less the start's. Each is this route's own local minimum, with the reactants or the products side by side, and their lowest form can lie well under it. Atoms keep their numbers in the clean stack, but for added ones and the site's own H, which follow those, and z runs across the layers. Each near atom is given in one periodic image, so a bond may cross the cell's edge. An IAO charge is an atom's charge in our DFT code's intrinsic atomic orbitals.", "bonds_in_HSE06": {"broken": ["In6–P14", "In6–O103", "In6–H222"], "formed": ["In6–O164", "P14–H222"]}, "barrier_eV": {"HSE06": 1.85, "HISS": 2.08, "r²SCAN": 1.75, "RPBE": 1.55}, "reverse_barrier_eV": {"HSE06": 0.88, "HISS": 0.9, "r²SCAN": 0.79, "RPBE": 0.86}, "reaction_energy_eV": {"HSE06": 0.97, "HISS": 1.17, "r²SCAN": 0.96, "RPBE": 0.69}, "agreement_of_the_functionals": {"spread_of_the_barrier": "0.53 eV, or 29% of HSE06's barrier", "all_give_the_reaction_energy_one_sign": true}, "paths": {"HSE06": {"distance_along_it_angstrom": [0.0, 0.78, 1.66, 2.53, 3.47, 4.28, 5.06], "uncorrected_energy_eV": [0.0, 0.11, 0.93, 1.85, 1.22, 1.04, 0.97], "lengths_angstrom": {"In6–P14": [2.51, 2.51, 2.83, 3.25, 3.58, 3.64, 3.63], "In6–O103": [2.19, 2.19, 2.14, 2.27, 2.56, 3.01, 3.33], "In6–O164": [3.32, 3.25, 2.74, 2.46, 2.72, 2.61, 2.4], "In6–H222": [1.75, 1.75, 1.7, 1.79, 2.18, 2.38, 2.53], "P14–H222": [3.63, 3.21, 2.54, 1.82, 1.42, 1.41, 1.41], "In17–H222": [4.1, 3.46, 3.09, 2.93, 3.04, 3.28, 3.37]}}, "r²SCAN": {"distance_along_it_angstrom": [0.0, 1.07, 2.22, 2.89, 3.6, 4.27, 4.93], "uncorrected_energy_eV": [0.0, 0.41, 1.75, 1.3, 1.09, 1.0, 0.97], "lengths_angstrom": {"In6–P14": [2.51, 2.59, 3.18, 3.45, 3.63, 3.62, 3.64], "In6–O103": [2.21, 2.16, 2.24, 2.43, 2.67, 3.12, 3.32], "In6–O164": [3.3, 3.1, 2.63, 2.71, 2.71, 2.51, 2.39], "In6–H222": [1.76, 1.73, 1.78, 2.08, 2.25, 2.43, 2.53], "P14–H222": [3.62, 2.83, 1.86, 1.46, 1.41, 1.41, 1.41], "In17–H222": [4.04, 3.23, 2.95, 2.97, 3.19, 3.32, 3.37]}}}, "hydrogen's_vibrations_in_r²SCAN": {"moving_atoms_with_all_others_held": ["H222"], "harmonic_modes_per_cm": {"start": [335, 704, 1639], "top": ["726i", 646, 1456], "end": [512, 621, 2383]}, "zero_point_energy_to_add_eV": {"barrier": {"H": -0.036, "D": -0.025}, "reverse_barrier": {"H": -0.088, "D": -0.062}, "reaction_energy": {"H": 0.052, "D": 0.037}}}, "rates": {"about": "Estimates as (kT/h) exp(−barrier/kT), with any zero-point term above, and with no entropy or tunnelling. They are for atoms that already lie as at that end, so the supply of a reactant isn't in them. A barrier under 0.15 eV has none, nor has a path with no top between its ends, or an end that is held or that lies over a dip. The isotope ratio is from the harmonic partition functions of the modes above. An error of 0.1 eV is a factor of 18 at 125 °C, and of 6 at 400 °C.", "forward at 125 °C": {"log10_per_second": {"HSE06": -10.0, "HISS": -13.0, "r²SCAN": -8.8, "RPBE": -6.2}, "spread_in_decades": 6.8, "rate_over_that_with_D_for_every_moving_H": 1.6}, "forward at 400 °C": {"log10_per_second": {"HSE06": -0.4, "HISS": -2.2, "r²SCAN": 0.3, "RPBE": 1.8}, "spread_in_decades": 4.0, "rate_over_that_with_D_for_every_moving_H": 1.5}, "reverse at 125 °C": {"log10_per_second": {"HSE06": 2.9, "HISS": 2.6, "r²SCAN": 4.0, "RPBE": 3.1}, "spread_in_decades": 1.4, "rate_over_that_with_D_for_every_moving_H": 2.4}, "reverse at 400 °C": {"log10_per_second": {"HSE06": 7.2, "HISS": 7.1, "r²SCAN": 7.9, "RPBE": 7.4}, "spread_in_decades": 0.8, "rate_over_that_with_D_for_every_moving_H": 1.8}}, "electrons_in_HSE06": {"gap of InP, eV": 1.32, "start": {"iao_charges": {"H222": -0.18, "In6": 0.56, "P14": -0.34, "In17": 0.32}}, "top": {"iao_charges": {"H222": -0.06, "In6": 0.5, "P14": -0.32, "In17": 0.32}, "localised orbitals over the valence edge of InP": [{"eV": 0.91, "spin": "both", "filling": 1.0, "largest_shares": {"P14": 0.24, "In6": 0.15, "H222": 0.13, "P15": 0.12}}]}, "end": {"iao_charges": {"H222": 0.05, "In6": 0.36, "P14": -0.15, "In17": 0.31}, "localised orbitals over the valence edge of InP": [{"eV": 0.48, "spin": "both", "filling": 1.0, "largest_shares": {"In6": 0.28, "P15": 0.23, "O107": 0.06, "In21": 0.05}}]}}, "ends_in_HSE06": {"start": [{"atom": "H222", "bonds_angstrom": {"In6": 1.749}}, {"atom": "In6", "bonds_angstrom": {"H222": 1.749, "O103": 2.191, "O171": 2.434, "P14": 2.507, "P15": 2.586}}, {"atom": "P14", "bonds_angstrom": {"In1": 2.506, "In6": 2.507, "In22": 2.507, "In17": 2.523}, "bond_angles_degrees": [104.2, 106.8, 107.8, 108.9, 109.6, 119.1]}, {"atom": "In17", "bonds_angstrom": {"P32": 2.522, "P14": 2.523, "P25": 2.543, "P11": 2.562}, "bond_angles_degrees": [103.7, 103.8, 106.2, 109.6, 113.0, 120.8]}], "end": [{"atom": "H222", "bonds_angstrom": {"P14": 1.407}}, {"atom": "In6", "bonds_angstrom": {"O164": 2.4, "P15": 2.744}, "bond_angles_degrees": [116.1]}, {"atom": "P14", "bonds_angstrom": {"H222": 1.407, "In1": 2.515, "In22": 2.528, "In17": 2.56}, "bond_angles_degrees": [97.8, 104.1, 108.1, 111.6, 113.4, 120.5]}, {"atom": "In17", "bonds_angstrom": {"P32": 2.51, "P11": 2.548, "P14": 2.56, "P25": 2.563}, "bond_angles_degrees": [98.7, 106.2, 108.3, 108.9, 115.7, 119.5]}]}, "near_atoms_in_HSE06_angstrom": {"start": {"H222": [-0.37, -1.49, -0.86], "In6": [-1.16, 0.01, -0.42], "P14": [0.13, 1.53, 1.1], "O171": [0.32, 1.16, -1.99], "In17": [1.6, -0.03, 2.43], "O107": [1.57, -1.61, -2.18], "Hf184": [2.1, 0.33, -2.31], "O103": [-2.35, 1.38, -1.64], "In1": [1.65, 2.97, -0.27], "P15": [-2.96, -1.42, 0.75], "P11": [2.97, -1.61, 0.96], "O164": [-1.15, -0.64, -3.68], "O105": [3.25, 1.46, -0.82], "In3": [1.81, -3.15, -0.8], "Hf218": [-1.26, 1.29, -3.33], "In24": [-1.41, -2.98, 2.07], "P32": [0.05, -1.57, 3.69], "In22": [-1.46, 3.04, 2.32], "P16": [0.16, -4.48, 0.6], "Hf142": [0.78, -1.89, -4.13], "In2": [4.64, -0.01, 0.11], "In5": [-3.96, 2.59, -1.13], "P25": [3.17, 1.54, 3.68], "P30": [0.12, 4.49, 3.69]}, "top, those over 0.1 Å from the start": {"H222": [0.0, 0.0, 0.0], "In6": [-1.42, -0.55, -0.93], "O171": [0.39, 1.41, -2.1], "O107": [1.46, -1.56, -2.1], "P15": [-3.06, -1.63, 0.69], "O164": [-1.23, -0.64, -3.38]}, "end, those over 0.1 Å from the start": {"H222": [-0.74, 1.06, 0.18], "In6": [-0.74, -1.15, -1.03], "P14": [0.15, 1.64, 1.11], "O171": [0.34, 1.04, -1.92], "O103": [-2.37, 1.68, -1.69], "P15": [-2.88, -1.36, 0.66], "O164": [-1.26, -0.71, -3.34], "Hf218": [-1.28, 1.31, -3.21], "Hf142": [0.9, -1.94, -4.15], "In5": [-4.01, 2.69, -1.12]}}, "other_routes_in_r²SCAN": ["Its top lies 0.02 eV under the given one's."], "run_times": ["r²SCAN relaxation in our DFT code (221 atoms): 172 s on 16 vCPUs (AMD EPYC).", "r²SCAN single point with a search for lower states in our DFT code, 4 runs (221 atoms): 177 to 1,024 s each on 32 vCPUs (AMD EPYC, Intel Xeon).", "sketches of the reaction's routes from a model of springs: 4 s on 2 vCPUs (AMD EPYC).", "searches for saddles and their ends with a learned potential, and not DFT (221 atoms): 82 s on one shared H100.", "r²SCAN single point in our DFT code, 4 runs (221 atoms): 63 to 101 s each on 16 vCPUs (AMD EPYC).", "r²SCAN relaxation of a reaction's end in our DFT code, 8 runs (221 atoms): 183 to 448 s each on 16 vCPUs (AMD EPYC, Intel Xeon).", "r²SCAN elastic band in our DFT code, 2 runs (221 atoms): 663 to 1,344 s each on 32 vCPUs (AMD EPYC, Intel Xeon).", "HSE06 relaxation in our DFT code (221 atoms): 416 s on 32 vCPUs (AMD EPYC).", "HSE06 single point with a search for lower states in our DFT code (221 atoms): 71 s on one H200.", "HSE06 relaxation of a reaction's end in our DFT code, 2 runs (221 atoms): 357 to 413 s each on 32 vCPUs (AMD EPYC).", "HSE06 elastic band in our DFT code (221 atoms): 168 s on one H100.", "HSE06 single point with a search for lower states in our DFT code, 3 runs (221 atoms): 72 to 75 s each on one H100.", "HISS single point with a search for lower states in our DFT code, 3 runs (221 atoms): 88 to 98 s each on one H100.", "HISS single point with a search for lower states in our DFT code (221 atoms): 102 s on one H200.", "RPBE single point with a search for lower states in our DFT code, 4 runs (221 atoms): 85 to 120 s each on 32 vCPUs (AMD EPYC, Intel Xeon).", "r²SCAN displacements of hydrogen in our DFT code, 3 runs (221 atoms): 278 to 403 s each on 16 vCPUs (AMD EPYC, Intel Xeon)."]}